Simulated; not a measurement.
{"formula": "Ti3Sn", "space_group": "Pm-3n", "property": "electric field gradients and quadrupole couplings", "method": {"name": "r²SCAN", "program": "dft", "known_error": "In our tests on 74 crystals, none a known magnet or with a U, 83 quadrupole couplings lay typically 10% from the measured ones, but small ones can be far off, and in four salts with nearly degenerate d orbitals Fe's Mössbauer splittings were mostly 1.6 to 3 times too large."}, "notes": ["The gradients are for atoms at rest. Vzz is the tensor's principal value of largest size. A coupling is the size of eQVzz/h, for the isotope's tabulated quadrupole moment Q (Stone, IAEA, INDC(NDS)-0833, 2021).", "Spin–orbit coupling is left out, which can move the gradients at and beside Sn. In our tests it moved some heavy elements' by next to nothing, and Bi's in Bi₂Se₃ by over half.", "The gradients are those of the magnetic state, whose order, uneven filling of the orbitals or slight distortion can give a site a gradient or an asymmetry that the structure's symmetry forbids. Where it makes a site's atoms differ, the largest is given. An NQR line leaves out the hyperfine field of that order, which would split it.", "The remaining notes are on the crystal's structure and ground state.", "r²SCAN can give a metal moments that are too large, or that the real one lacks, and can choose the wrong order."], "structure": {"cell": {"a": 5.269}, "sites": [["Ti", "6c", 0.25, 0, 0.5], ["Sn", "2a", 0, 0, 0]], "relaxed_in": "r²SCAN", "starting_structure": "a calculated one from the Alexandria database"}, "values": {"sites": {"Ti": {"Vzz_1e21_V_per_m2": -0.67, "asymmetry": 0.0, "Vzz_axis": "along ⟨100⟩ (towards a neighbouring Ti)", "isotope": "49Ti", "quadrupole_coupling_size_MHz": 3.99, "highest_NQR_line_MHz": 0.854}, "Sn": {"Vzz_1e21_V_per_m2": 0.0}}}, "ground_state": {"method": "r²SCAN", "program": "dft", "energy_above_hull_meV_per_atom": 0, "magnetic_order": "ferromagnetic"}, "notes_on_the_results": {"notes": ["Among the atoms of Ti, Vzz lies along 3 different directions."]}, "run_times": {"this_property": ["r²SCAN single point with electric field gradients (8 atoms, 2,916 k-points, spin-polarised): 4.0 min on 16 vCPUs (Intel Xeon).", "r²SCAN single point with electric field gradients (8 atoms, 1,372 k-points, spin-polarised): 6.0 min on 4 vCPUs (Intel Xeon).", "Together these used 88 vCPU-minutes."]}}